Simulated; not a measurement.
{"title": "Selective deposition: MoO₂Cl₂ [dichlorodioxomolybdenum] on a layer of the inhibitor SiMe₂(tBu)(NMe₂) [(tert-butyl)(dimethylamino)dimethylsilane] on bare Mo(110)", "layer": {"each_molecule_binds_by": "SiMe₂(tBu)(NMe₂) → SiC₈H₂₀N* + ½ H₂", "molecules_in_the_full_cell": 3, "molecules_per_nm2": 2.0, "note": "The layer is taken as given here, whether or not it would form and last at a process's temperature."}, "notation": "A star marks what is bound to the surface, and an inhibitor's group is written as its formula in square brackets.", "series": [{"series": "Selective deposition: MoO₂Cl₂ [dichlorodioxomolybdenum] on a layer of SiMe₂(tBu)(NMe₂) [(tert-butyl)(dimethylamino)dimethylsilane] on each surface", "what_changes": "the surface"}, {"series": "Selective deposition: each precursor on a layer of SiMe₂(tBu)(NMe₂) [(tert-butyl)(dimethylamino)dimethylsilane] on bare Mo(110)", "what_changes": "the precursor"}, {"series": "Selective deposition: MoO₂Cl₂ [dichlorodioxomolybdenum] on a layer of each inhibitor on bare Mo(110)", "what_changes": "the inhibitor"}], "method": {"slab": "The slab was cut from the bulk crystal, with 4 atomic layers. The lowest 2 are held at the bulk's places. Its pattern was then repeated in a wider cell. Learned potentials proposed the layer's packing. For this record DFT relaxed all but the 44 held atoms of the slab's 178 (Mo₈₈Si₃C₂₄H₆₀N₃), in a periodic cell of 12.96 by 13.34 Å at 117° (1.54 nm²) that is 27.5 Å high. Those atoms and that height are the full layer's.", "dft": "Plane-wave PAW DFT, with a cutoff of 540 eV (around which the plane waves fade out), a 2×2 mesh of k-points shifted from Γ by 0.5 and 0.5 of a step, Gaussian smearing of 0.2 eV and a dipole correction. Each gas is one molecule in a box, at the same cutoff. Structures were converged on r²SCAN+rVV10's own forces, to 0.05 eV/Å, or at worst 0.1, unless a doubt says otherwise, by our optimiser, in which a learned potential only chooses the next point. Each energy is then a single point with a search for lower electronic states, magnetic ones included. The values in optB88-vdW and rev-vdW-DF2 are such single points on r²SCAN+rVV10's structures, and not those methods' own minima or saddles.", "search": "The structures were proposed by the potential PET-MAD (PET-MAD-S 1.6, learned from r²SCAN without spin), with D3(BJ) added. For binding, the whole precursor was dropped on the layer from up to 32 starts, and the lowest were briefly annealed with the layer. A reaction's own start counts as bound too, unless the potential's way in to it has a hump that would hinder it. A lower start behind such a hump is noted, or listed as a reaction if it binds by over 1.8 eV. Each search's energies count from the lowest, in DFT, of a few forms of the layer alone, among them any lower one that it had itself made. These reactions were searched, unless a note says otherwise: the sort that is fastest on the clean face and up to two others, at the roomiest places that the layer leaves, and the likeliest of a few sorts of attack on the inhibitor. For each, the precursor was lowered into the layer from up to 32 starts, held with its bonds half made, and annealed. The lowest structures were climbed to saddles, or scanned along those bonds. Where the top was low, the precursor was also drawn back out by stages, to look for a higher point on its way in. DFT then converged the best path's top and its products, but didn't follow the path between them. A saddle has a negative curvature in DFT along the reacting bonds, and may have soft unstable motions besides. Where none was reached, the top is a structure that springs held, without the springs' energy, which can lie above or below the true saddle. Where the way in has a top too, the values are for the one whose free energy at 500 K is estimated to be higher, and each rate takes whichever is higher by its own method and temperature. A second learned potential also annealed some of the best structures, and its structure is used where DFT found that clearly lower. A lower pose or path, or another reaction altogether, may exist.", "states": "All of these are r²SCAN+rVV10's, unless a key names another method. An atom's number is its place in the cell, and a bonded neighbour is any atom within about 1.3 times the sum of the covalent radii, which at a saddle can be a mere contact. Energies count from the surface before the step, with any arriving gas far away. The dipole is the whole cell's, and is positive where its positive end is on top. The room above a site is the mean distance to the inhibitors' nearest heavy atom from points 1.5, 3 and 4.5 Å above it, each counted up to 6 Å. Positions are those of the precursor and the atoms that hold it, with the vacuum along +z.", "rates": "Rates are by transition-state theory, from each named method's energies on r²SCAN+rVV10's structures, with a value for each temperature. The spread is the range of the methods' logarithms. rev-vdW-DF2 and optB88-vdW are close kin, so their agreement shows little. Gases are ideal, with their translation, rigid rotation, symmetry number and spin. Vibrations from the clean face are r²SCAN+rVV10's harmonic ones for the same sort of state without the inhibitor, so they leave out any entropy that crowding takes. Estimated vibrations come from a rule of ours, which turns a gas's rigid motions into soft vibrations and is fitted to calculated ones, so their prefactors are only typical ones. On 919 calculated states, most of them outside that fit, it misses the free energy's thermal part by 12% on average (about 13-fold in a rate at 280 °C), and by far more with bulky ligands, so it's shifted to match a like calculated state where there is one. Every site is taken to cover 0.2 nm², to match the calculated one, to ignore its neighbours and to trap each molecule that strikes it while it's empty. Desorption follows from that by detailed balance. “At once” marks a constant over kT/h, about 10¹³ s⁻¹, where this theory fails and no spread is given. A reaction's rate is how fast an unreacted site is converted for good, if that were its only reaction. A product can fall back until its by-product leaves, or until a further step uses it up, which is assumed to take a second. Only the time that a site spends unreacted is counted, so a rate can exceed that step's. A reaction with no barrier, whose product lies below the bound molecule, is taken straight from the gas, with no wait as that molecule, so its rate is an upper limit. The rate includes the wait for a molecule, so it can't exceed the collisions, and methods that all reach that limit may still differ on the barrier. Tunnelling, other conformers and a weakly bound molecule's free gliding are left out, so the spread isn't the whole error. These are single steps on an ideal face, and not rates of growth."}, "known_errors": ["This method's transition states missed our check against measurements: r²SCAN+rVV10 put 18 of 19, mostly of small molecules on silicon and metals, lower against the gas than experiments do, and was off by 0.38 eV on average (76% of their mean size, or 3.7 decades in a rate at 250 °C), and rev-vdW-DF2 by 0.30 eV (59%). A second check judged r²SCAN+rVV10's mean errors by pass marks that we fixed beforehand. Its measurements are mostly of small molecules, and its desorptions mostly of weakly bound ones, near 200 K. The 55 free-energy barriers to desorption from metals were 22% off, mostly too high, which passes, but is no better than guessing one value for all (rev-vdW-DF2 was 30% off, mostly too low, and misses). Without Au and Ag r²SCAN+rVV10's error is 32%, which would miss. The 31 on bare oxides and graphite were 18% off, which passes (rev-vdW-DF2 was 29% off, and misses). The 20 prefactors of desorption were 1.5 decades off, mostly too high, which only just passes, but is no better than guessing one value for all. The 16 free-energy barriers to a first reaction on metals were 26% off, mostly too low, which misses (rev-vdW-DF2 was 26% off, mostly too low, and misses). The 14 free-energy barriers to a layer's decomposition on metals were 51% off, mostly too high, which misses, and is no better than guessing one value for all (rev-vdW-DF2 was 50% off, and misses). The worst was four times too high, in a perfect layer that left its fragments no free site, and 3 more layers gave no value. The 10 chances that a precursor reacts at a collision were 4.2 decades off, too high in 8, which misses, and is no better than guessing one value for all (rev-vdW-DF2 was 4.0 decades off, too high in 8, and misses). About half of those references are our estimates from the dose that saturates a face, whereas the calculation is for its best site. The 12 chances that H₂ or CH₄ reacts at a collision with a metal were 1.6 decades off, too high in 12, which passes (rev-vdW-DF2 was 1.0 decades off, too high in 10, and passes). The 43 full layers' densities were 27% off, which misses. On metals the outcome was right for 42 of 43 molecules that react on heating, and 18 of 27 that leave whole, which misses. Another 5 of its slowest cases hadn't ended. No rate was checked for a precursor of Mo, Ru or Hf, on a native oxide, or for any precursor on a layer.", "The layer is one packing in a small periodic cell, on an ideal slab, and a missing molecule repeats in every cell. A real layer has a range of gaps, and boundaries and dirt, and can spread aside to make room. A co-reactant can also change it, as by hydrolysing a silane's remaining ligands. So these numbers don't say whether a real film grows. No barrier in a layer has been checked against a measurement.", "Forty cases on layers were searched again, from another seed and with twice the effort. In r²SCAN+rVV10, 76 bound states moved by 0.06 eV on average (5% of the binding), and three were lower by 0.2 to 0.9 eV. 126 reactions' tops moved by 0.15 eV (13% of their mean distance from the gas's level): 12 were lower by 0.2 to 1.3 eV, and 14 higher by 0.2 to 1.0. So the fastest rate at 250 °C moved over a hundredfold on 17 of 75 faces. Both searches share their potentials and their rules for sites, and can miss the same path.", "Outside the rates, energies are electronic ones, extrapolated to no smearing, with no zero-point, thermal or entropy terms and no spin–orbit coupling. They hold for this slab and coverage, and the slab's size wasn't varied for this case.", "These are calculated steps on ideal slabs, and no forecast of whether or where a film grows, even where the methods agree. A rule that we built on such steps called 22 of 50 published cases of selective deposition rightly (44%), where always saying “no selectivity” gets 25."], "on_the_full_layer": {"the_layer_alone": {"room_above_the_roomiest_site_Å": 2.8, "work_function_eV": 2.81, "dipole_e_Å": 1.75}, "binding": {"doubts": ["Some of these results are doubtful; see the notes after them."], "value": {"quantity": "adsorption energy of the whole precursor, which is negative where it binds", "eV": {"r²SCAN+rVV10": -3.61, "optB88-vdW": -3.15, "rev-vdW-DF2": -3.01}, "agreement": "The slab's 3 methods with dispersion agree on the sign, and span 0.60 eV, or 17% of r²SCAN+rVV10's value."}, "held_by": "bonding of its Mo to the face's Mo and bonding of its O to the face's Mo", "shortest_distances_Å": {"its O to the face's Mo": 2.06, "its Mo to the face's Mo": 2.45}, "height_of_its_Mo_above_the_undisturbed_layer's_highest_heavy_atom_Å": -3.6, "bader_charge_of_the_bound_molecule_e": -1.88, "notes_on_the_results": {"doubts": ["The search moved inhibitors by up to 2.5 Å across the face, and the energies include that. No barrier to those moves was calculated, so the layer may block more than this shows."]}}, "reactions": [{"sort": "scission of its Mo–Cl bond", "equation": "MoO₂Cl₂ → MoO₂Cl* + Cl*"}], "not_searched": ["No further reaction was searched, since in the learned potential the precursor reacts freely with the face itself."], "note_on_the_rates": "The bound precursor hardly leaves at these temperatures, so its metal is taken up however slowly it then reacts.", "rates": {"celsius": [250, 400, 550], "gas_pressure_Pa": 10, "log10_collisions_with_a_site_per_second": [4.2, 4.2, 4.1], "the_whole_molecule": {"vibrations": "estimated", "entropy_of_adsorption_J_per_mol_K_at_400_C_and_1_bar": -196, "desorption": {"log10_prefactor_per_second_at_400_C": 18.2, "arrhenius_activation_energy_eV_at_400_C": {"r²SCAN+rVV10": 3.5, "rev-vdW-DF2": 2.89, "optB88-vdW": 3.04}, "log10_rate_constant_per_second": {"r²SCAN+rVV10": [-15.6, -8.0, -3.3], "rev-vdW-DF2": [-9.7, -3.5, 0.4], "optB88-vdW": [-11.1, -4.6, -0.5], "spread": [5.9, 4.5, 3.7]}}, "log10_share_of_sites_taken_if_it_did_not_react": {"r²SCAN+rVV10": [0.0, 0.0, 0.0], "rev-vdW-DF2": [0.0, 0.0, 0.0], "optB88-vdW": [0.0, 0.0, 0.0], "spread": [0.0, 0.0, 0.0]}}, "reactions": [{"equation": "MoO₂Cl₂ → MoO₂Cl* + Cl*"}]}}, "on_the_layer_with_one_molecule_missing": {"doubts": ["Some of these results are doubtful; see the notes after them."], "the_layer_alone": {"room_above_the_roomiest_site_Å": 4.7, "work_function_eV": 3.11, "dipole_e_Å": 1.49}, "binding": {"doubts": ["Some of these results are doubtful; see the notes after them."], "value": {"quantity": "adsorption energy of the whole precursor, which is negative where it binds", "eV": {"r²SCAN+rVV10": -4.99, "optB88-vdW": -4.58, "rev-vdW-DF2": -4.52}, "agreement": "The slab's 3 methods with dispersion agree on the sign, and span 0.47 eV, or 9% of r²SCAN+rVV10's value."}, "held_by": "bonding of its Mo to the face's Mo, bonding of its O to the face's Mo and bonding of its Cl to the face's Mo", "shortest_distances_Å": {"its O to the face's Mo": 2.11, "its Mo to the face's Mo": 2.71}, "height_of_its_Mo_above_the_undisturbed_layer's_highest_heavy_atom_Å": -3.7, "bader_charge_of_the_bound_molecule_e": -1.95, "notes": ["optB88-vdW's values are less sure, since the program warned of the bound precursor and the layer alone (density in vacuum).", "rev-vdW-DF2's values are less sure, since the program warned of the bound precursor and the layer alone (density in vacuum)."], "notes_on_the_results": {"doubts": ["The program warned of the electronic state or energy of the bound precursor (density in vacuum)."]}}, "reactions": [{"sort": "scission of its Mo–Cl bond", "equation": "MoO₂Cl₂ → MoO₂Cl* + Cl*", "outcome": "No barrier to the change of bonds was calculated, since in the learned potential this path's top lay over 0.4 eV under the gas, and the precursor didn't stay whole at its start.", "doubts": ["Some of these results are doubtful; see the notes after them."], "values": [{"quantity": "reaction energy with all the products on the surface, from the layer and the gas apart", "eV": {"r²SCAN+rVV10": -5.78, "optB88-vdW": -5.26, "rev-vdW-DF2": -5.2}, "agreement": "The slab's 3 methods with dispersion agree on the sign, and span 0.58 eV, or 10% of r²SCAN+rVV10's value."}], "notes": ["optB88-vdW's values are less sure, since the program warned of the products on the surface and the layer alone (density in vacuum).", "rev-vdW-DF2's values are less sure, since the program warned of the products on the surface and the layer alone (density in vacuum)."], "states": [{"state": "the products on the surface", "energy_eV": -5.78, "lengths_Å": {"Mo149–Cl153": 3.53, "Mo149–Mo81": 2.82, "Cl153–Mo81": 2.66}, "height_of_its_Mo_above_the_undisturbed_layer's_highest_heavy_atom_Å": -4.0, "bonded_neighbours_Å": {"Mo81": "11 Mo at 2.66 to 3.18, Cl153 2.66", "Mo149": "O151 2.07, O150 2.15, Cl152 2.31, Mo80 2.48, Mo76 2.54, Mo81 2.82, Mo75 3.03", "Cl153": "Mo82 2.46, Mo77 2.58, Mo81 2.66"}, "bader_charges_e": {"Mo81": 0.26, "Mo149": 0.97, "Cl153": -0.66}, "work_function_eV": 3.36, "dipole_e_Å": 1.27}], "positions_Å": {"the products on the surface": "Mo70 3.53 5.89 12.64; Mo71 7.96 1.67 12.66; Mo75 5.86 3.91 12.72; Mo76 5.31 1.02 12.57; Mo77 4.96 -1.58 12.65; Mo80 2.98 3.19 12.60; Mo81 2.69 0.54 12.75; Mo82 2.21 -2.22 12.63; Mo149 4.17 2.16 14.53; O150 6.24 2.25 13.98; O151 4.22 4.17 14.00; Cl152 3.02 1.67 16.47; Cl153 3.31 -1.26 14.61"}, "notes_on_the_results": {"doubts": ["The program warned of the electronic state or energy of the products on the surface (density in vacuum)."]}}, {"sort": "the reaction of a pose as DFT relaxed it", "equation": "MoO₂Cl₂ → its products* (Mo–Cl parted)", "outcome": "A pose that the learned potential had reached from the gas, with springs keeping the precursor whole, reacted as DFT relaxed it. No barrier before that pose was searched for.", "doubts": ["Some of these results are doubtful; see the notes after them."], "values": [{"quantity": "reaction energy with all the products on the surface, from the layer and the gas apart", "eV": {"r²SCAN+rVV10": -5.56, "optB88-vdW": -5.2, "rev-vdW-DF2": -5.12}, "agreement": "The slab's 3 methods with dispersion agree on the sign, and span 0.44 eV, or 8% of r²SCAN+rVV10's value."}], "notes": ["optB88-vdW's values are less sure, since the program warned of the products on the surface and the layer alone (density in vacuum).", "rev-vdW-DF2's values are less sure, since the program warned of the products on the surface and the layer alone (density in vacuum)."], "states": [{"state": "the products on the surface", "energy_eV": -5.56, "height_of_its_Mo_above_the_undisturbed_layer's_highest_heavy_atom_Å": -3.8, "bonded_neighbours_Å": {"Mo149": "O151 1.85, O150 1.86, Cl152 2.45, Mo77 2.59, Mo81 2.66, Mo76 2.83, Mo82 3.12"}, "bader_charges_e": {"Mo149": 1.29}, "work_function_eV": 3.2, "dipole_e_Å": 1.4}], "notes_on_the_results": {"doubts": ["The program warned of the electronic state or energy of the products on the surface (density in vacuum)."]}}], "not_searched": ["No further reaction was searched, since in the learned potential the precursor reacts freely with the face itself."], "note_on_the_rates": "The bound precursor hardly leaves at these temperatures, so its metal is taken up however slowly it then reacts.", "rates": {"celsius": [250, 400, 550], "gas_pressure_Pa": 10, "log10_collisions_with_a_site_per_second": [4.2, 4.2, 4.1], "the_whole_molecule": {"vibrations": "estimated", "entropy_of_adsorption_J_per_mol_K_at_400_C_and_1_bar": -196, "desorption": {"log10_prefactor_per_second_at_400_C": 18.2, "arrhenius_activation_energy_eV_at_400_C": {"r²SCAN+rVV10": 4.88, "rev-vdW-DF2": 4.41, "optB88-vdW": 4.47}, "log10_rate_constant_per_second": {"r²SCAN+rVV10": [-28.9, -18.3, -11.7], "rev-vdW-DF2": [-24.3, -14.8, -8.8], "optB88-vdW": [-24.9, -15.3, -9.2], "spread": [4.6, 3.5, 2.9]}}, "log10_share_of_sites_taken_if_it_did_not_react": {"r²SCAN+rVV10": [0.0, 0.0, 0.0], "rev-vdW-DF2": [0.0, 0.0, 0.0], "optB88-vdW": [0.0, 0.0, 0.0], "spread": [0.0, 0.0, 0.0]}}, "reactions": [{"equation": "MoO₂Cl₂ → MoO₂Cl* + Cl*", "note": "No barrier was found on the path to its product, so its rate is an upper limit.", "vibrations": "from the clean face and estimated", "log10_chance_that_a_colliding_molecule_reacts_before_it_leaves": {"r²SCAN+rVV10": [0.0, 0.0, 0.0], "rev-vdW-DF2": [0.0, 0.0, 0.0], "optB88-vdW": [0.0, 0.0, 0.0], "spread": [0.0, 0.0, 0.0]}, "log10_rate_per_site_per_second_if_it_were_the_only_reaction": {"r²SCAN+rVV10": [4.2, 4.2, 4.1], "rev-vdW-DF2": [4.2, 4.2, 4.1], "optB88-vdW": [4.2, 4.2, 4.1], "spread": [0.0, 0.0, 0.0]}}, {"equation": "MoO₂Cl₂ → its products* (Mo–Cl parted)", "note": "No barrier was found on the path to its product, so its rate is an upper limit.", "vibrations": "estimated", "log10_rate_per_site_per_second_if_it_were_the_only_reaction": {"r²SCAN+rVV10": [4.2, 4.2, 4.1], "rev-vdW-DF2": [4.2, 4.2, 4.1], "optB88-vdW": [4.2, 4.2, 4.1], "spread": [0.0, 0.0, 0.0]}}]}, "notes_on_the_results": {"doubts": ["The program warned of the electronic state or energy of the layer alone (density in vacuum)."]}}, "run_times": ["annealing of the layer with the learned potential PET-MAD and D3(BJ), 2 runs (148 to 178 atoms): 337 to 421 s each on 16 vCPUs (Intel Xeon).", "search for the precursor's poses on the layer with the learned potential PET-MAD and D3(BJ), 2 runs (153 to 183 atoms): 608 to 616 s each on 16 vCPUs (Intel Xeon).", "search for the precursor's reaction in the layer with the learned potential PET-MAD and D3(BJ), 2 runs (153 to 183 atoms): 2,310 to 4,017 s each on 16 vCPUs (AMD EPYC, Intel Xeon).", "r²SCAN+rVV10 relaxation of a molecule in the DFT code, with the learned potential PET-MAD choosing the steps (5 atoms): 22 s on 8 vCPUs (AMD EPYC).", "r²SCAN+rVV10 single point of a molecule in the DFT code, with a search for lower electronic states (5 atoms): 33 s on 8 vCPUs (AMD EPYC).", "r²SCAN+rVV10 relaxation, with the learned potential PET-MAD choosing the steps, 9 runs (148 to 183 atoms): 76 to 906 s each on 16 vCPUs (AMD EPYC, Intel Xeon).", "anneals by molecular dynamics, and relaxations with a learned potential, and not DFT, 2 runs (153 to 183 atoms): 137 to 156 s each on one shared H100.", "r²SCAN+rVV10 single point, with a search for lower electronic states, 7 runs (148 to 183 atoms): 911 to 1,666 s each on 16 vCPUs (AMD EPYC, Intel Xeon).", "a run of the DFT code that needed more memory (183 atoms): 653 s on 16 vCPUs (AMD EPYC).", "r²SCAN+rVV10 single point, with a search for lower electronic states (183 atoms): 1,564 s on 32 vCPUs (Intel Xeon).", "r²SCAN+rVV10 held relaxation, with the learned potential PET-MAD choosing the steps (183 atoms): 638 s on 16 vCPUs (AMD EPYC).", "rev-vdW-DF2 single point, with a search for lower electronic states, 7 runs (148 to 183 atoms): 478 to 1,292 s each on 16 vCPUs (AMD EPYC, Intel Xeon).", "optB88-vdW single point, with a search for lower electronic states, 7 runs (148 to 183 atoms): 505 to 1,315 s each on 16 vCPUs (AMD EPYC, Intel Xeon).", "rev-vdW-DF2 single point of a molecule in the DFT code, with a search for lower electronic states (5 atoms): 16 s on 8 vCPUs (AMD EPYC).", "optB88-vdW single point of a molecule in the DFT code, with a search for lower electronic states (5 atoms): 15 s on 8 vCPUs (AMD EPYC).", "rev-vdW-DF2 single point, with a search for lower electronic states (183 atoms): 496 s on 32 vCPUs (Intel Xeon).", "optB88-vdW single point, with a search for lower electronic states (183 atoms): 357 s on 32 vCPUs (Intel Xeon)."]}